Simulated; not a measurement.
{"formula": "Ba4NpZr3O12", "space_group": "Im-3m", "property": "electric field gradients and quadrupole couplings", "method": {"name": "r²SCAN+U (U = 1 eV on Np)", "program": "dft", "known_error": "In our tests on 74 crystals, none a known magnet or with a U, 83 quadrupole couplings lay typically 10% from the measured ones, but small ones can be far off, and in four salts with nearly degenerate d orbitals Fe's Mössbauer splittings were mostly 1.6 to 3 times too large."}, "notes": ["The gradients are for atoms at rest. Vzz is the tensor's principal value of largest size. A coupling is the size of eQVzz/h, for the isotope's tabulated quadrupole moment Q (Stone, IAEA, INDC(NDS)-0833, 2021). A site's number counts its element's sites in the structure's order.", "Spin–orbit coupling is left out, which can move the gradients at and beside Np. In our tests it moved some heavy elements' by next to nothing, and Bi's in Bi₂Se₃ by over half.", "The gradients are those of the magnetic state, whose order, uneven filling of the orbitals or slight distortion can give a site a gradient or an asymmetry that the structure's symmetry forbids. Where it makes a site's atoms differ, the largest is given. An NQR line leaves out the hyperfine field of that order, which would split it.", "The remaining notes are on the crystal's structure and ground state.", "The ground state's moments on neptunium are the spins alone, without the orbital moments that spin–orbit coupling brings. The real moments on neptunium, and their order, may be quite different, or they may vanish.", "With spin–orbit coupling a gap in r²SCAN+U is usually too narrow, so it needn't be nearer the real one than the gap without.", "r²SCAN+U can choose the wrong magnetic order, or give one to a crystal that really has none."], "caution": "The crystal's structure or ground state is in some doubt; see the notes after the results.", "values": {"sites": {"Ba": {"Vzz_1e21_V_per_m2": 3.66, "asymmetry": 0.0, "isotope": "137Ba", "quadrupole_coupling_size_MHz": 20.9, "highest_NQR_line_MHz": 10.4}, "Np": {"Vzz_1e21_V_per_m2": null}, "Zr": {"Vzz_1e21_V_per_m2": -5.45, "asymmetry": 0.0, "isotope": "91Zr", "quadrupole_coupling_size_MHz": 23.2, "highest_NQR_line_MHz": 6.95}, "O1": {"Vzz_1e21_V_per_m2": -0.69, "asymmetry": 0.0, "Vzz_axis": "along ⟨100⟩ (towards a neighbouring Zr)", "isotope": "17O", "quadrupole_coupling_size_MHz": 0.429, "highest_NQR_line_MHz": 0.129}, "O2": {"Vzz_1e21_V_per_m2": -1.78, "asymmetry": 0.0, "Vzz_axis": "along ⟨100⟩ (along its bonds to Np and Zr)", "isotope": "17O", "quadrupole_coupling_size_MHz": 1.1, "highest_NQR_line_MHz": 0.331}}}, "structure": {"cell": {"a": 8.529}, "sites": [["Ba", "8c", 0.25, 0.25, 0.25], ["Np", "2a", 0, 0, 0], ["Zr", "6b", 0, 0.5, 0.5], ["O", "12d", 0.25, 0, 0.5], ["O", "12e", 0.2581, 0, 0]], "relaxed_in": "r²SCAN+U (U = 1 eV on Np)", "starting_structure": "a calculated one from the Alexandria database"}, "ground_state": {"method": "r²SCAN+U", "program": "dft", "energy_above_hull_meV_per_atom": 22, "magnetic_order": "antiferromagnetic"}, "notes_on_the_results": {"notes": ["In 10²¹ V/m², Vzz comes out as −0.02 (asymmetry 0.05) at Np. That isn't given as a value, since the f shell may be partly filled, and this calculation can't be relied on for which of its orbitals are filled.", "By Löwdin's projections, O1's p orbital along the axis of Vzz holds 1.66 electrons, and the two across it 1.68 each on average; O2's p orbital along the axis of Vzz holds 1.63 electrons, and the two across it 1.65 each on average. These counts move charge from anions to cations, so they compare only between sites with like neighbours, and to about 0.03 electron. In our tests an imbalance of under 0.2 electron followed the gradient poorly.", "The remaining notes are on the crystal's structure and ground state.", "The spins lie 7.4 Å or more apart and hardly couple, so they would be paramagnetic at all but the lowest temperatures.", "The electrons with a U may settle in several states, and this is the lowest that a search found in this cell.", "The ground state's band edges weren't searched for again with spin–orbit coupling, so its gap with that may be too wide."]}, "run_times": {"this_property": ["r²SCAN+U single point with electric field gradients (40 atoms, 108 k-points, spin-polarised): 1.8 min on 16 vCPUs (Intel Xeon).", "r²SCAN+U single point (40 atoms, 108 k-points, spin-polarised): 96 s on 16 vCPUs (Intel Xeon).", "Together these used 54 vCPU-minutes."]}}